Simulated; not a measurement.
{"formula": "Mn2Co5SiB2", "space_group": "P4/mbm", "property": "Bader charges", "method": {"name": "r²SCAN, with Bader's analysis of the density", "program": "our DFT code", "known_error": "In our tests on over 100 crystals, our DFT code's and VASP's mean charges of an element differed by 0.01 e in the median, and by about 0.3 e at most, in perchlorates, where our DFT code's match a calculation with all the electrons."}, "notes": ["Sites are numbered by element in the order of the structure's list, and are given only where an element's atoms differ by 0.05 e or more.", "A Bader charge is not an oxidation state: in a salt it's usually smaller, and in an alloy it also counts how the atoms share the space.", "Our own script averages the atoms' charges, and gives any maximum of the density on a bond between two like atoms of a non-metal or metalloid to those atoms.", "Electrons between the atoms, as in an electride, count as an atom's unless the density has a maximum there.", "The remaining notes are on the crystal's structure and ground state.", "r²SCAN puts the magnetic metals Cr, Fe and Co too low in energy beside many of their compounds, so one that has been made can seem unstable, most of all where that element is among its competing phases.", "r²SCAN can give a metal moments that are too large, or that the real one lacks, and can choose the wrong order."], "values": {"mean_charges_e": {"Mn": 0.82, "Co": -0.24, "Si": 0.38, "B": -0.41}, "charges_of_unlike_sites_e": {"Co1": -0.16, "Co2": -0.26}, "mean_basin_volumes_Å3": {"Mn": 9.9, "Co": 10.7, "Si": 10.8, "B": 7.3}}, "structure": {"cell": {"a": 8.423, "c": 2.777}, "sites": [["Mn", "4g", 0.176, 0.676, 0], ["Co", "2c", 0, 0.5, 0.5], ["Co", "8j", 0.0681, 0.2127, 0.5], ["Si", "2a", 0, 0, 0], ["B", "4g", 0.3758, 0.8758, 0]], "relaxed_in": "r²SCAN", "starting_structure": "a calculated one from the Alexandria database"}, "ground_state": {"method": "r²SCAN", "program": "our DFT code", "energy_above_hull_meV_per_atom": 14, "magnetic_order": "ferromagnetic"}, "run_times": {"this_property": ["Our DFT code, r²SCAN single point with Bader charges (20 atoms, 450 k-points, spin-polarised): 54 s on 16 vCPUs (AMD EPYC)."]}}